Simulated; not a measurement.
{"formula": "Mg4RhPd", "space_group": "P4/mmm", "property": "surface energy and work function", "of": {"face": "(1 0 0)", "termination": "half a plane of Mg2Rh, with Mg2Pd at 1.59 Å beneath it as cut"}, "method": {"name": "r²SCAN on a slab", "program": "dft", "known_error": "In our r²SCAN tests, work functions were 0.2 eV too low on average and up to 0.7 (37 faces of 16 crystals), and five elements' mean surface energies within 21% of measurement; compounds' are untested."}, "notes": ["The surface stress is rough: in our test on one face of a metal, it went from 0.8 to 1.9 N/m with the mesh and the thickness.", "The cut leaves half of one plane on each side, and a face that ends in a whole plane can have very different values.", "The cut breaks 27.6 Mg–Mg (3.05 to 3.19 Å), 12.3 Mg–Pd (2.72 Å) and 12.3 Mg–Rh (2.67 Å) bonds per nm², for the two new faces together.", "The slab is bare and stoichiometric. A learned potential (PET-OMat) chose its cut and starting positions, from which r²SCAN relaxed it. A reconstruction may have been missed, and no other thickness was tried."], "structure": {"cell": {"a": 3.189, "c": 10.238}, "sites": [["Mg", "2g", 0, 0, 0.3512], ["Mg", "2h", 0.5, 0.5, 0.1402], ["Rh", "1a", 0, 0, 0], ["Pd", "1d", 0.5, 0.5, 0.5]], "relaxed_in": "r²SCAN", "starting_structure": "a calculated one from the Alexandria database", "slab": {"atoms": 60, "thickness_A": 15.9, "surface_cell": {"a": 3.19, "b": 20.48, "gamma": 90.0}}}, "values": {"surface_energy_J_per_m2": 1.4, "work_function_eV": 3.56, "tensile_surface_stress_averaged_over_directions_N_per_m": 1.0, "outer_atoms_move_out_from_slab_middle_A": {"Mg": 0.17, "Rh": -0.31}}, "ground_state": {"method": "r²SCAN", "program": "dft", "energy_above_hull_meV_per_atom": 8, "magnetic_order": "none"}, "notes_on_the_results": {"notes": ["Another cut of this face gives 1.47 J/m², as the mean of its two sides.", "Another cut of this face gives 1.4 J/m²."]}, "run_times": {"this_property": ["The learned potential PET-OMat, first guess at the structure, which DFT may not use (6 atoms): 12 s on 4 vCPUs (AMD EPYC).", "The learned potential PET-OMat, screening and relaxations of candidate slabs, 3 runs (at most 112 atoms): from 52 s (1 face) to 4.8 min (13 faces) on 16 vCPUs (AMD EPYC), summing to 7.0 min.", "r²SCAN relaxation in a fixed cell, 5 runs (cell with vacuum): from 39 s (12 atoms, 144 k-points, 4 steps) to 3.3 min (60 atoms, 24 k-points, 5 steps) on 16 vCPUs, summing to 9.3 min.", "r²SCAN single point, 4 runs: from 31 s (6 atoms, 2,023 k-points) to 44 s (6 atoms, 2,244 k-points) on 4 vCPUs (Intel Xeon), summing to 2.7 min.", "r²SCAN single point, 5 runs: from 20 s (12 atoms, 1,071 k-points) to 3.0 min (60 atoms, 51 k-points, cell with vacuum) on 16 vCPUs (Intel Xeon), summing to 7.7 min.", "Together these used 6.6 vCPU-hours.", "These runs were for 5 cuts of its faces together."]}}